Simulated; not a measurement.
{"reaction": "[MoO₂Cl₂(OH)(H₂O)]⁻ + H⁺ + e⁻ ⇌ [MoOCl₂(OH)₂(H₂O)]⁻", "what": "Reduction of Mo(VI) with 2 × chloride, at a net charge of −1, to Mo(V), with a proton for each electron", "ligand": {"name": "chloride", "as_a_neutral_molecule": "HCl", "SMILES_without_its_movable_protons,_and_with_its_donors_numbered": "[Cl-:1]"}, "about": "An equilibrium in water at 25 °C and infinite dilution, of the sort that decides what wet etches, cleans and polishes dissolve and keep in solution. A complex here has one central atom, and is given in its lowest form found, with whatever number of bound waters that has. Ions and ligands are crossed to fill series, so many of these species would really precipitate, polymerise or react further, or form too slowly to be seen, and none of that is considered.", "series": ["Reduction of M(VI) with 2 × chloride, at a net charge of −1, to M(V), with a proton for each electron", "Reduction of Mo(VI) with 2 × L, at a net charge of −1, to Mo(V), with a proton for each electron", "Reduction of Mo(VI) with n × chloride, at a net charge of −1, to Mo(V), with a proton for each electron", "Reduction of Mo(VI) with 2 × chloride, at a net charge of q, to Mo(V), with a proton for each electron"], "method": {"solvent": "There are two models of the water, both inside a continuum. The fuller one gives each solute 12 explicit outer waters, beyond any that are bound to its centre. The other has no outer waters. The continuum has no hydrogen bonds, and hydrates small or highly charged ions too weakly, so without outer waters a reaction that neutralises charge is often too favourable by many powers of ten.", "structures": "The learned potential OrbMol-v2, with a cheap continuum and corrections from DFT, searched the number of bound waters, the donors, the protons' places, the shape and the conformation. The lowest forms were then relaxed in B3LYP-D4 by PySCF, in C-PCM water with SMD's radii, with def2-SVP on H to F, def2-TZVP on heavier atoms (less the main groups' f functions), and diffuse functions on N, chalcogens and halogens. They were ranked by their free energy in ωB97M-V, the main method, less 8 kJ/mol for each bound water, which is our estimate of its gain from outer waters. The lowest was given outer waters, as were any close second and any likely form with one or two more bound waters, which may last only among outer ones. The lowest of those was then taken, by that method and the potential's vibrations, or by DFT's own where those were in doubt. It's used in every method. The model with no outer waters uses the form from which that cluster was begun, which needn't be its own lowest. Except under its clusters, a species is described below as it is with no outer waters.", "outer_waters": "The learned potential searched about 250 arrangements of the outer waters on that form, and B3LYP-D4 relaxed the whole of the likeliest cluster in which the solute keeps its protons and ligands. Its vibrations are from one-sided differences of DFT's forces, less the potential's estimate of their anharmonic error. A solute X has the chemical potential of X(H₂O)₁₂, less that of (H₂O)₁₂ at a twelfth of the liquid's concentration. One minimum so stands for the liquid's many arrangements. Bound waters may come off as it relaxes, which leaves more than 12 outer ones, and those further ones are subtracted at water's own chemical potential. The solute's conformation isn't searched again among the waters, so it may keep an inner hydrogen bond that they would really open. A free ligand, or an ion with only water's ligands, usually has the mean of two or three independent searches. Any CCSD(T) value with outer waters is ωB97M-V's, plus what CCSD(T) changes in the reaction without them, in which each proton is for this counted as H₃O⁺ less H₂O. There is none if a species has another form among the waters.", "free_energies": "All methods share the terms for nuclear motion: a rigid rotor with B3LYP-D4's unscaled harmonic vibrations, from differences of its forces, with Grimme's free-rotor entropy for modes under about 100 cm⁻¹. Small imaginary wavenumbers, which waters' nearly free turns often give, count as real. The terms include the spin's multiplicity and the symmetry number, which for a complex and its clusters is that of its donors on the nearest ideal polyhedron, halved if it's chiral and its ligand isn't. A linear complex has the whole molecule's, if that is larger. Other forms, conformers and orbital degeneracy aren't counted. Solutes are at 1 mol/L, and water is the pure liquid.", "stand_ins": "So it searched again, with a closed-shell element standing in for the centre, for the forms and outer waters of [MoO₂Cl₂(OH)(H₂O)]⁻, and for the forms and outer waters of [MoOCl₂(OH)₂(H₂O)]⁻. DFT relaxed both results with the real element, and the second was taken if it was clearly lower or a new form.", "energies": "Final energies are single points by PySCF, in the def2-TZVPD basis with density fitting, in SMD's continuum of water at 25 °C, with SMD18's radii for Br and I and at least 2 Å for each metal. Elements past Kr have def2's scalar-relativistic core potentials, and there is no other relativity, no spin–orbit coupling and no counterpoise correction. The second continuum is C-PCM, with 1.2 times the van der Waals radii (1.32 Å for H, and at least 2.4 Å for metals) and no surface tensions. The values in a vacuum are on the same structures. There most ions with two or more negative charges don't bind their last electrons, which only the basis holds in. ωB97M-V was repeated in def2-QZVPPD, as a check of the basis. Psi4 repeated ωB97M-V as a second code, with PCMSolver's IEF-PCM on the same spheres, in the median of five tilings. It began from PySCF's orbitals in a small basis, and took from PySCF SMD's surface tensions and any core potentials' integrals. Open shells are unrestricted. Several fillings of the centre's open shell were tried where its levels lie close.", "water": "With outer waters, a water molecule's chemical potential is the step from (H₂O)₁₂ to (H₂O)₁₃, by the means of about 16 searches of each. Without them, it's that of one molecule in the continuum, at 55.34 mol/L.", "electrons": "The electron is at the standard hydrogen electrode, with H₂ gas at 1 bar calculated in the same method.", "properties": "Charges, spins and Wiberg's bond orders are of ωB97M-V's orbitals in SMD, in intrinsic atomic orbitals that are built on the free atoms' Hartree–Fock orbitals. The frontier levels are that calculation's too, where the lowest empty one is often a diffuse state, and the dipole is about the centre of mass.", "tests": "Of 464 species that were searched again with twice the starts, 13 came out over 14 kJ/mol lower with outer waters, which is 2.5 powers of ten in a constant, and 13 as much higher. The largest fall was 25 kJ/mol. Of 925 searches of outer waters on ions that had several, 1 ended over 25 kJ/mol above their middle one, or the lower of two. Such a stray is left out, but wouldn't be noticed in a complex with a ligand, which nearly always has only one. In 189 reactions with no outer waters, ωB97M-V/def2-QZVPPD was 2.9 kJ/mol from the main method on average (4.2% of their free energies' mean size). In 189 reactions with no outer waters, ωB97M-V by Psi4 was 0.9 kJ/mol from the main method on average (1.3% of their free energies' mean size).", "runs": "The runs below include those on rival forms, whose warnings needn't apply to the forms that are used."}, "results": [{"model": "with 12 outer waters", "equation": "[MoO₂Cl₂(OH)(H₂O)]⁻ + H⁺ + e⁻ ⇌ [MoOCl₂(OH)₂(H₂O)]⁻", "known_error": "Against 76 potentials that were measured, or follow from measured constants, ωB97M-V's values with 12 outer waters were 0.20 V off on average (34% of their mean size), with a mean error of +0.12. The other methods' average misses were: PBE0-D3(BJ) 0.19, r²SCAN-D4 0.31, CCSD(T) 0.08 (on 12). Between like-charged cases that differ only in the ion or the ligand, the 104 changes were off by 35% of their measured mean size, and 96% of the 83 of 0.2 V or more had the right sign. Within one oxidation state, the 46 changes were off by 14% of their measured mean size, and 100% of the 35 of 0.2 V or more had the right sign. The check of ωB97M-V, whose marks were 0.3 V, 50% and 85%, was passed. For the 6 with this case's charges, the mean error was +0.17, with a standard deviation of 0.39. For the 6 with this ligand, the mean error was +0.02, with a standard deviation of 0.19. Too few have this ion to give an error for those.", "scatter": "Independent searches of one solute's outer waters scatter by about 6 kJ/mol, which here is a standard deviation of about 0.08 in the value.", "standard potential against the hydrogen electrode, in V": {"ωB97M-V": 0.54, "PBE0-D3(BJ)": 0.36, "r²SCAN-D4": 0.01}, "agreement": "The 3 methods agree in sign, and span 0.53, or 98% of ωB97M-V's value. They share the structures and the model of the water, whose errors aren't in that spread."}, {"model": "with no outer waters", "equation": "[MoO₂Cl₂(OH)(H₂O)]⁻ + H⁺ + e⁻ ⇌ [MoOCl₂(OH)₂(H₂O)]⁻", "known_error": "Against 76 potentials that were measured, or follow from measured constants, ωB97M-V's values with no outer waters were 0.47 V off on average (83% of their mean size), with a mean error of +0.43. The other methods' average misses were: PBE0-D3(BJ) 0.36, r²SCAN-D4 0.27, LC-ωPBE-D3(BJ) 0.44, CCSD(T) 0.29 (on 12). Between like-charged cases that differ only in the ion or the ligand, the 104 changes were off by 29% of their measured mean size, and 99% of the 83 of 0.2 V or more had the right sign. Within one oxidation state, the 46 changes were off by 18% of their measured mean size, and 100% of the 35 of 0.2 V or more had the right sign. The check of ωB97M-V, whose marks were 0.3 V, 50% and 85%, was missed. For the 6 with this case's charges, the mean error was +0.29, with a standard deviation of 0.45. For the 6 with this ligand, the mean error was +0.51, with a standard deviation of 0.38. Too few have this ion to give an error for those.", "standard potential against the hydrogen electrode, in V": {"ωB97M-V": 0.49, "PBE0-D3(BJ)": 0.37, "r²SCAN-D4": 0.03, "LC-ωPBE-D3(BJ)": 0.57}, "agreement": "The 4 methods agree in sign, and span 0.54, or 110% of ωB97M-V's value. They share the structures and the model of the water, whose errors aren't in that spread.", "in_another_continuum": {"ωB97M-V in C-PCM": 0.46}, "repeats": {"ωB97M-V": 0.493, "ωB97M-V/def2-QZVPPD": 0.478, "ωB97M-V by Psi4": 0.501}}], "change_per_unit_of_pH_V": -0.059, "free_energy's_parts_kJ_per_mol, with H₂ as the reductant": {"ωB97M-V energy in a vacuum": -66.0, "ωB97M-V SMD solvation": -7.7, "B3LYP-D4 nuclear motion, with spin and symmetry": 26.2, "total with no outer waters": -47.6, "ωB97M-V change to the model with outer waters": -4.7, "total with 12 outer waters": -52.2}, "species": [{"species": "[MoO₂Cl₂(OH)(H₂O)]⁻", "spin": "singlet", "coordination_number": 6, "shape": "distorted octahedral", "opposite_each_other": ["Cl and O", "Cl and OH", "H₂O and O"], "bonds_to_the_centre": [{"donor": "Cl", "B3LYP-D4_lengths_Å": [2.429, 2.594], "ωB97M-V_bond_orders": [0.57, 0.37]}, {"donor": "O", "B3LYP-D4_lengths_Å": [1.7, 1.705], "ωB97M-V_bond_orders": [1.75, 1.74]}, {"donor": "OH", "B3LYP-D4_lengths_Å": [1.927], "ωB97M-V_bond_orders": [0.75]}, {"donor": "H₂O", "B3LYP-D4_lengths_Å": [2.435], "ωB97M-V_bond_orders": [0.15]}], "ωB97M-V_charges_e": {"Mo": 1.72, "Cl, on average": -0.61, "OH": -0.42, "O, on average": -0.58, "H₂O": 0.09}, "most_positive_proton": {"on": "O", "ωB97M-V_charge_e": 0.426, "B3LYP-D4_bond_length_Å": 0.971}, "ωB97M-V_levels_eV": {"highest filled": -9.751, "lowest empty": -0.392}, "ωB97M-V_dipole_D": 5.11, "ωB97M-V_SMD_solvation_energy_kJ_per_mol": -243.2, "B3LYP-D4_zero_point_energy_kJ_per_mol": 121.4, "symmetry_number": 0.5, "searched": {"relaxations by the learned potential": 396, "constitutions ranked by DFT": 21, "forms that DFT began to relax": 12}, "other_forms": [{"form": "[MoO₂Cl₂(OH)]⁻", "spin": "singlet", "shape": "square pyramidal", "donors": {"Cl": 2, "O": 2, "OH": 1}, "free_energy_above_it_with_no_outer_waters_kJ_per_mol": {"ωB97M-V": 1.3, "PBE0-D3(BJ)": -5.1, "r²SCAN-D4": 0.7, "LC-ωPBE-D3(BJ)": -1.5}}], "B3LYP-D4_harmonic_wavenumbers_cm⁻¹": "110 127 143 150 165 176 202 223 246 272 276 298 343 381 504 569 590 740 914 974 1581 3736 3754 3815", "B3LYP-D4_atoms_Å": "Mo 0.000 0.000 0.000; Cl -2.036 -1.208 0.545; Cl -0.627 1.364 2.116; O 1.692 0.852 0.353; O 0.638 -1.264 -0.950; O -0.735 1.069 -1.099; O 0.808 -1.382 1.835; H 1.645 1.632 0.930; H 0.576 -0.969 2.684; H 0.421 -2.271 1.872", "its_clusters_with_outer_waters": [{"hydrogen_bonds_given_to_the_outer_waters": 3, "hydrogen_bonds_taken_from_them": 8, "ωB97M-V_charge_on_them_e": -0.05, "B3LYP-D4_bonds_to_the_centre_Å": {"Cl": [2.476, 2.681], "O": [1.697, 1.73], "OH": [1.857], "H₂O": [2.339]}, "ωB97M-V_chemical_potential_less_that_with_no_outer_waters_kJ_per_mol": 19.4}], "the_first_cluster's_B3LYP-D4_atoms_Å": "Mo 0.000 0.000 0.000; Cl -0.785 -2.348 0.038; Cl -1.211 -0.068 2.391; O 0.752 1.562 0.664; O 1.008 -0.335 -1.365; O -1.434 0.605 -0.675; O 1.729 -0.978 1.234; H 1.718 1.772 0.976; H 1.734 -0.824 2.212; H 1.897 -1.944 1.106; O 2.466 -3.567 0.786; H 1.820 -4.269 0.966; H 3.267 -3.825 1.270; O 3.558 0.705 -2.211; H 2.632 0.456 -2.028; H 3.899 -0.037 -2.759; O 4.264 -0.003 0.379; H 3.429 -0.442 0.646; H 4.110 0.241 -0.565; O 1.486 -0.374 3.876; H 1.536 -1.088 4.531; H 0.528 -0.249 3.688; O 2.339 -0.990 -5.576; H 1.529 -0.988 -5.016; H 3.059 -1.233 -4.958; O 4.270 -1.617 -3.590; H 5.159 -1.998 -3.634; H 3.765 -2.158 -2.935; O 3.078 2.231 1.427; H 3.070 2.174 2.415; H 3.657 1.491 1.116; O 2.835 2.014 4.143; H 3.663 1.868 4.623; H 2.370 1.145 4.161; O 0.046 -1.012 -3.958; H -0.036 -1.963 -3.719; H 0.340 -0.609 -3.117; O 2.486 -2.694 -1.857; H 2.037 -1.842 -1.678; H 2.600 -3.092 -0.967; O -0.809 3.183 2.330; H -1.241 2.401 2.715; H -0.217 2.767 1.668; O 0.083 -3.630 -2.907; H -0.437 -3.404 -2.115; H 1.005 -3.450 -2.610"}, {"species": "[MoOCl₂(OH)₂(H₂O)]⁻", "spin": "doublet", "spins_tried": ["doublet"], "ωB97M-V_⟨S²⟩": 0.757, "coordination_number": 6, "shape": "distorted octahedral", "opposite_each_other": ["Cl and OH", "Cl and OH", "H₂O and O"], "bonds_to_the_centre": [{"donor": "Cl", "B3LYP-D4_lengths_Å": [2.451, 2.454], "ωB97M-V_bond_orders": [0.54, 0.53]}, {"donor": "O", "B3LYP-D4_lengths_Å": [1.685], "ωB97M-V_bond_orders": [1.88]}, {"donor": "OH", "B3LYP-D4_lengths_Å": [1.951, 1.959], "ωB97M-V_bond_orders": [0.72, 0.7]}, {"donor": "H₂O", "B3LYP-D4_lengths_Å": [2.5], "ωB97M-V_bond_orders": [0.14]}], "ωB97M-V_charges_e": {"Mo": 1.61, "Cl, on average": -0.59, "H₂O": 0.08, "OH, on average": -0.47, "O": -0.56}, "ωB97M-V_spin_on_the_centre": 0.98, "most_positive_proton": {"on": "O", "ωB97M-V_charge_e": 0.419, "B3LYP-D4_bond_length_Å": 0.971}, "ωB97M-V_levels_eV": {"highest filled": -8.741, "lowest empty": -0.11}, "ωB97M-V_dipole_D": 5.51, "ωB97M-V_SMD_solvation_energy_kJ_per_mol": -251.0, "B3LYP-D4_zero_point_energy_kJ_per_mol": 147.3, "symmetry_number": 1, "searched": {"relaxations by the learned potential": 264, "constitutions ranked by DFT": 19, "forms that DFT began to relax": 14}, "other_forms": [{"form": "[MoOCl₂(OH)₂]⁻", "spin": "doublet", "shape": "trigonal bipyramidal", "donors": {"Cl": 2, "OH": 2, "O": 1}, "free_energy_above_it_with_no_outer_waters_kJ_per_mol": {"ωB97M-V": -5.2, "PBE0-D3(BJ)": -10.6, "r²SCAN-D4": -4.2, "LC-ωPBE-D3(BJ)": -7.7}}], "B3LYP-D4_harmonic_wavenumbers_cm⁻¹": "102 111 131 148 155 167 192 211 242 254 264 280 302 347 386 483 522 548 592 775 795 972 1587 3743 3745 3760 3818", "B3LYP-D4_atoms_Å": "Mo 0.000 0.000 0.000; Cl -0.123 -2.046 1.343; Cl 1.606 -1.033 -1.541; O -1.461 -1.450 -1.419; O -1.762 0.463 0.697; O -0.433 1.250 -1.444; O 1.097 0.835 0.970; H -2.167 1.213 0.229; H -1.872 -2.149 -0.884; H 0.175 1.201 -2.200; H -0.928 -1.927 -2.076", "forms_compared_with_outer_waters": {"about": "Each is from its own search, and as DFT left it. Their free energies are by ωB97M-V and the learned potential's vibrations, and are unsure by about 10 kJ/mol. ", "forms": [{"form": "[MoOCl₂(OH)₂(H₂O)]⁻", "spin": "doublet", "shape": "octahedral", "donors": {"Cl": 2, "H₂O": 1, "OH": 2, "O": 1}, "free_energy_kJ_per_mol": 0}, {"form": "[MoOCl₂(OH)₂]⁻", "spin": "doublet", "shape": "trigonal bipyramidal", "donors": {"Cl": 2, "OH": 2, "O": 1}, "free_energy_kJ_per_mol": 2}]}, "its_clusters_with_outer_waters": [{"hydrogen_bonds_given_to_the_outer_waters": 3, "hydrogen_bonds_taken_from_them": 5, "ωB97M-V_charge_on_them_e": -0.12, "B3LYP-D4_bonds_to_the_centre_Å": {"Cl": [2.469, 2.479], "O": [1.684], "OH": [1.939, 1.947], "H₂O": [2.467]}, "ωB97M-V_chemical_potential_less_that_with_no_outer_waters_kJ_per_mol": 14.8}], "the_first_cluster's_B3LYP-D4_atoms_Å": "Mo 0.000 0.000 0.000; Cl 0.395 -1.853 1.599; Cl -0.191 -1.653 -1.824; O -2.305 -0.822 0.310; O -0.561 1.069 1.527; O -0.917 1.293 -1.116; O 1.627 0.371 -0.226; H -1.165 1.832 1.367; H -2.502 -1.211 1.201; H -1.276 1.063 -2.008; H -2.543 -1.515 -0.326; O -3.820 2.955 -2.084; H -4.041 2.343 -1.348; H -3.040 3.443 -1.737; O -1.443 3.938 -0.880; H -1.793 3.934 0.033; H -1.142 2.999 -0.985; O -1.524 0.316 3.900; H -2.066 -0.469 3.671; H -1.096 0.560 3.033; O -2.893 2.652 4.255; H -3.812 2.479 4.509; H -2.464 1.760 4.209; O -2.912 -1.842 2.770; H -3.856 -2.002 2.928; H -2.477 -2.696 2.930; O -4.138 1.256 0.119; H -4.988 0.926 0.446; H -3.522 0.486 0.147; O -2.281 1.106 -3.510; H -2.726 0.234 -3.430; H -2.903 1.755 -3.105; O 0.549 0.057 5.636; H -0.255 0.094 5.055; H 0.477 -0.782 6.115; O -2.562 3.064 1.530; H -3.224 2.473 1.107; H -2.733 3.000 2.499; O -3.192 -1.524 -3.109; H -2.327 -1.719 -2.699; H -3.823 -1.567 -2.374; O 2.505 2.448 2.481; H 2.450 1.540 2.868; H 3.089 2.934 3.080; O 2.335 -0.102 3.533; H 1.752 -0.054 4.330; H 1.821 -0.643 2.902"}], "run_times": ["a search by a learned potential (OrbMol-v2, with a cheap continuum), with single points by B3LYP-D4 in C-PCM water in PySCF, 2 runs (3 to 13 atoms): 18 to 80 s each on 8 vCPUs (AMD EPYC, Intel Xeon).", "relaxation of the likeliest forms by B3LYP-D4 in C-PCM water, in PySCF, 4 runs (10 to 11 atoms): 228 to 375 s each on 8 vCPUs (AMD EPYC).", "a search by a learned potential (OrbMol-v2, with a cheap continuum), with single points and forces by B3LYP-D4 in C-PCM water in PySCF, 2 runs (13 to 14 atoms): 98 to 355 s each on 8 vCPUs (AMD EPYC, Intel Xeon).", "a search by a learned potential (OrbMol-v2, with a cheap continuum and a closed-shell stand-in for the centre), with single points and forces by B3LYP-D4 in C-PCM water in PySCF, 2 runs (13 to 14 atoms): 189 to 385 s each on 8 vCPUs (AMD EPYC).", "relaxation of the likeliest forms by B3LYP-D4 in C-PCM water, in PySCF (3 atoms): 17 s on 4 vCPUs (AMD EPYC).", "vibrations by B3LYP-D4 in C-PCM water, in PySCF, 5 runs (2 to 10 atoms): 5 to 380 s each on 4 vCPUs (AMD EPYC, Intel Xeon).", "def2-TZVPD single points in PySCF, in four functionals in SMD water, and in ωB97M-V also in C-PCM and a vacuum, 11 runs (2 to 11 atoms): 5 to 361 s each on 4 vCPUs (AMD EPYC).", "a search for forms with more bound waters by a learned potential (OrbMol-v2, with a cheap continuum), with single points by B3LYP-D4 in C-PCM water in PySCF (13 atoms): 33 s on 8 vCPUs (Intel Xeon).", "a search of outer waters by a learned potential (OrbMol-v2, with a cheap continuum), 3 runs (44 to 47 atoms): 678 to 804 s each on 32 vCPUs (AMD EPYC).", "relaxation with outer waters by B3LYP-D4 in C-PCM water, in PySCF, 6 runs (44 to 47 atoms): 821 to 1,814 s each on 16 vCPUs (AMD EPYC, Intel Xeon).", "a search of outer waters by a learned potential (OrbMol-v2, with a cheap continuum), with a closed-shell stand-in for the centre, 3 runs (44 to 47 atoms): 1,023 to 1,085 s each on 32 vCPUs (AMD EPYC).", "vibrations with outer waters by B3LYP-D4 in C-PCM water, in PySCF, 5 runs (46 to 47 atoms): 1,213 to 1,840 s each on 32 vCPUs (AMD EPYC, Intel Xeon).", "def2-TZVPD single points in PySCF, in three functionals in SMD water, 3 runs (44 to 47 atoms): 1,080 to 1,355 s each on 16 vCPUs (AMD EPYC, Intel Xeon).", "vibrations by B3LYP-D4 in C-PCM water, in PySCF (11 atoms): 214 s on 16 vCPUs (AMD EPYC).", "relaxation by B3LYP-D4 in C-PCM water, in PySCF (2 atoms): 17 s on 4 vCPUs (AMD EPYC).", "ωB97M-V/def2-QZVPPD single point in SMD water, in PySCF, 4 runs (2 to 11 atoms): 5 to 171 s each on 4 vCPUs (AMD EPYC)."]}